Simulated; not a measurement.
{"formula": "Cs3TaS4", "space_group": "Pnma", "property": "dielectric response", "method": {"name": "r²SCAN perturbation theory for the field, and r²SCAN+rVV10 finite displacements for the vibrations, at 0 K", "program": "dft", "known_error": "In our tests against measurements, in r²SCAN, electronic permittivities under 5, in transition metals' compounds, were typically 10% off (4 crystals), and static ones under 20 were 4% off (85, mostly measured at room temperature)."}, "notes": ["The indices and the reflectance, at normal incidence, hold well below the gap and above the vibrations, and the polarisability is by Clausius and Mossotti's relation. A single permittivity is a mean over directions, and the single index and the reflectance follow from the mean electronic permittivity. The principal indices are listed lowest first, and the birefringence is their spread.", "Tensors have x along a and y in the plane of a and b, and a Born tensor is that of the atom at its site's listed position, with a row for each direction of the field. An element's sites are numbered in the structure's order.", "The listed frequencies are harmonic, at Γ and transverse, with each degenerate set given once. Stability away from Γ wasn't calculated.", "The values leave out spin–orbit coupling.", "The remaining notes are on the crystal's structure and ground state.", "The gap in r²SCAN+rVV10 is typically 20 to 30% too narrow, by our tests."], "caution": "Some of these results are doubtful; see the notes after them.", "structure": {"cell": {"a": 9.91, "b": 11.494, "c": 9.93}, "sites": [["Cs", "4c", 0.1492, 0.25, 0.0872], ["Cs", "8d", 0.0461, 0.5393, 0.2915], ["Ta", "4c", 0.2222, 0.25, 0.5179], ["S", "4c", 0.0095, 0.25, 0.43], ["S", "4c", 0.2076, 0.25, 0.7461], ["S", "8d", 0.1678, 0.5861, 0.9522]], "relaxed_in": "r²SCAN+rVV10", "starting_structure": "a measured one from the Crystallography Open Database"}, "values": {"static_permittivity": 7.06, "electronic_permittivity": 3.48, "ionic_permittivity": 3.58, "refractive_index": 1.87, "principal_refractive_indices": [1.86, 1.864, 1.876], "birefringence": 0.016, "reflectance_below_the_gap": 0.091, "electronic_polarisability_Å3_per_formula_unit": 30.6, "static_permittivity_tensor": [[6.17, 0, 0], [0, 8.65, 0], [0, 0, 6.36]], "electronic_permittivity_tensor": [[3.47, 0, 0], [0, 3.52, 0], [0, 0, 3.46]], "born_charges_e": [{"site": "Cs1", "mean": 1.43, "tensor": [[1.57, 0, -0.01], [0, 1.15, 0], [-0.07, 0, 1.58]]}, {"site": "Cs2", "mean": 1.24, "tensor": [[1.21, -0.16, -0.03], [-0.03, 1.36, -0.09], [-0.1, -0.11, 1.16]]}, {"site": "Ta", "mean": 2.44, "tensor": [[2.32, 0, 0.02], [0, 2.59, 0], [-0.04, 0, 2.4]]}, {"site": "S1", "mean": -1.59, "tensor": [[-2.53, 0, -0.65], [0, -0.97, 0], [-0.58, 0, -1.27]]}, {"site": "S2", "mean": -1.6, "tensor": [[-0.95, 0, 0.08], [0, -0.94, 0], [0.1, 0, -2.9]]}, {"site": "S3", "mean": -1.59, "tensor": [[-1.41, -0.71, -0.26], [-0.87, -2.28, -0.53], [-0.27, -0.57, -1.07]]}], "infrared_active_frequencies_cm-1": [33, 33, 46, 46, 50, 52, 53, 56, 62, 72, 73, 74, 79, 80, 84, 84, 102, 104, 109, 110, 156, 163, 169, 170, 171, 176, 183, 184, 411, 414, 415, 417, 426, 442, 443], "permittivity_that_each_adds": [0.05, 1.02, 0.02, 0.0, 0.0, 0.04, 0.04, 0.07, 0.0, 0.04, 0.27, 0.03, 0.59, 0.14, 0.43, 0.09, 0.05, 0.1, 0.01, 0.01, 0.02, 0.02, 0.03, 0.03, 0.04, 0.04, 0.0, 0.03, 0.1, 0.07, 0.14, 0.05, 0.02, 0.0, 0.0], "other_optical_frequencies_cm-1": [18, 23, 28, 38, 39, 40, 41, 41, 43, 45, 49, 49, 52, 56, 58, 58, 59, 61, 62, 63, 64, 64, 67, 73, 75, 79, 81, 83, 86, 95, 96, 97, 105, 108, 109, 110, 112, 157, 159, 168, 169, 172, 173, 176, 177, 177, 179, 181, 181, 411, 415, 416, 417, 424, 428, 433, 443, 443], "highest_polar_longitudinal_frequency_cm-1": 444}, "ground_state": {"method": "r²SCAN+rVV10", "program": "dft", "energy_above_hull_meV_per_atom": 0, "magnetic_order": "none"}, "notes_on_the_results": {"notes": ["Of the 3.58 that the ions add to the mean permittivity, 1.02 comes from the vibration at 33 cm⁻¹ (kinetic energy 78% Cs, 12% S and 10% Ta), 0.59 from that at 79 cm⁻¹ (42% Cs, 38% Ta and 21% S) and 0.43 from that at 84 cm⁻¹ (59% Cs, 27% Ta and 14% S). The polar vibrations' mean frequency, weighted by what each adds and taken over inverse squares, is 53 cm⁻¹.", "The lowest optical vibration's kinetic energy is 75% Cs, 13% Ta and 12% S, and the highest one's 99% S.", "The lowest frequency is too near zero to tell whether the crystal would distort, since for such a vibration a real one under 20 cm⁻¹ can't be told from an imaginary one.", "The structure's symmetry forbids piezoelectricity."]}, "run_times": {"this_property": ["r²SCAN+rVV10 finite-difference Γ-point phonons with their ground state (32 atoms, 8 k-points): 5.3 min on 16 vCPUs (Intel Xeon).", "r²SCAN DFPT permittivity and Born charges with their ground state (32 atoms, 8 k-points, further k-points of its own for the field's response): 60 s on 16 vCPUs (AMD EPYC).", "Together these used 1.7 vCPU-hours."]}}